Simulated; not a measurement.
{"formula": "Rb2H7P3O9", "space_group": "P-1", "property": "refractive index and optical absorption", "method": {"name": "r²SCAN by independent particles, moved to HSE06's gap, without excitons, local fields, phonons or spin–orbit coupling", "program": "dft", "known_error": "In our tests on 54 crystals with direct gaps over 1.2 eV, it missed the refractive index measured below the gap by 3% on average, while Abbe numbers were about a quarter too high, and absorption near the edge was often only half the measured."}, "notes": ["The onsets share the error of HSE06's gap. In our tests on 19 crystals other than halides to which it gave over 6 eV, HSE06 missed the measured gap, mostly an edge of absorption, by 0.65 eV on average, and was usually too narrow.", "The remaining notes are on the crystal's structure and ground state.", "The gap in r²SCAN is typically 20 to 30% too narrow, by our tests."], "values": {"refractive_index_at_long_wavelengths": 1.5, "electronic_permittivity": 2.24, "refractive_index_at_589_nm": 1.51, "refractive_index_at_589_nm_by_polarisation": {"at 45° from c": 1.49, "at 31° from b": 1.5, "at 43° from a": 1.53}, "birefringence_at_long_wavelengths": 0.037, "birefringence_at_589_nm": 0.038, "abbe_number": 73, "onset_of_direct_absorption_at_1_per_μm_eV": 8.21, "onset_above_band_gap_eV": 0.09, "onset_of_direct_absorption_at_10_per_μm_eV": 8.52, "direct_absorption_at_589_nm_per_μm": 0, "efficiency_of_an_ideal_solar_cell_0.5_μm_thick_by_direct_absorption_percent": 0.0}, "structure": {"cell": {"a": 7.783, "b": 8.731, "c": 9.32, "alpha": 79.57, "beta": 67.25, "gamma": 88.53}, "sites": [["Rb", "2i", 0.0921, 0.0772, 0.1504], ["Rb", "2i", 0.1951, 0.5935, 0.0966], ["H", "2i", 0.148, 0.5952, 0.5001], ["H", "2i", 0.2466, 0.9119, 0.4248], ["H", "2i", 0.1978, 0.2552, 0.6353], ["H", "2i", 0.347, 0.2856, 0.2635], ["H", "2i", 0.4264, 0.5065, 0.664], ["H", "2i", 0.4296, 0.9068, 0.622], ["H", "2i", 0.4568, 0.8265, 0.2208], ["P", "2i", 0.0306, 0.7217, 0.512], ["P", "2i", 0.3525, 0.359, 0.7527], ["P", "2i", 0.4448, 0.8955, 0.7684], ["O", "2i", 0.0044, 0.2414, 0.6389], ["O", "2i", 0.1347, 0.3172, 0.3333], ["O", "2i", 0.1472, 0.8595, 0.5268], ["O", "2i", 0.1799, 0.3721, 0.893], ["O", "2i", 0.2577, 0.9048, 0.8961], ["O", "2i", 0.3289, 0.2612, 0.6363], ["O", "2i", 0.4027, 0.9849, 0.2536], ["O", "2i", 0.4831, 0.2738, 0.1993], ["O", "2i", 0.4823, 0.7126, 0.206]], "relaxed_in": "r²SCAN", "starting_structure": "a measured one from the Crystallography Open Database"}, "ground_state": {"method": "r²SCAN", "program": "dft", "energy_above_hull_meV_per_atom": 19, "magnetic_order": "none"}, "notes_on_the_results": {"notes": ["Every transition is moved up by 1.07 eV, which makes the least direct gap 8.13 eV, as in HSE06. That is also its band gap, to within 0.02 eV.", "The transition across r²SCAN's least direct gap, at Γ, is forbidden or nearly so: its Kane energy 2|p|²/m is under 0.01 eV. The first transition at that point whose mean Kane energy is 1 eV or more lies 0.62 eV higher.", "Some polarisation reaches 1 per μm at 8.17 eV, and at 8.30 eV all of them do, a spread of 0.13 eV. The first polarisation lies at 33° from a and the last nearly perpendicular to the bc plane, 64° apart.", "Up to 15 eV, the mean ε₂, smoothed, has peaks of 2.0 at 10.5 eV and 2.1 at 13.8 eV."]}, "run_times": {"this_property": ["HSE06 single point with band energies (42 atoms, 12 k-points, bands at 6 k-points): 36 s on 16 vCPUs (AMD EPYC).", "r²SCAN single point with independent-particle optics, 2 runs (42 atoms, 36 k-points): 26 s (1 k-point for the optics, 92 empty bands) and 7.7 min (141 empty bands) on 16 vCPUs (AMD EPYC).", "Together these used 2.3 vCPU-hours."]}}